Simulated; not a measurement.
{"formula": "LiV2Br6", "space_group": "P-31m", "property": "band gap", "method": {"name": "HSE06, without phonons or spin–orbit coupling", "program": "dft", "known_error": "In our tests on 44 magnetic insulators of 3d metals, HSE06 missed the measured gap, mostly an edge of absorption, by 0.7 eV on average, and was usually too wide."}, "notes": ["The least direct gap is taken within one spin.", "HSE06 can hold up moments and open a false gap in a compound that is really a metal, as many with one d electron or a mixed valence are.", "The remaining notes are on the crystal's structure and ground state.", "r²SCAN+U+rVV10 can choose the wrong magnetic order, or give one to a crystal that really has none."], "caution": "Some of these results are doubtful; see the notes after them.", "structure": {"cell": {"a": 6.529, "c": 6.035}, "sites": [["Li", "1a", 0, 0, 0], ["V", "2d", "1/3", "2/3", 0.5], ["Br", "6k", 0.3467, 0, 0.2583]], "relaxed_in": "r²SCAN+U+rVV10 (U = 1 eV on V)", "starting_structure": "a calculated one from the Alexandria database"}, "values": {"band_gap_eV": 0.95, "gap_type": "indirect", "valence_top_at": "M", "conduction_bottom_at": "Γ", "least_direct_gap_eV": 1.04, "least_direct_gap_at": "Γ", "sizes_of_the_largest_moments_within_atomic_spheres_μB": {"V": 2.52}}, "ground_state": {"method": "r²SCAN+U+rVV10", "program": "dft", "energy_above_hull_meV_per_atom": 31, "band_gap_eV": 0.0, "magnetic_order": "ferromagnetic"}, "notes_on_the_results": {"notes": ["Those differ slightly, which adds to the error of any difference between the runs, and can by itself fail a check.", "Both edges belong to the majority spin.", "HSE06's state is the lower of two that were found with the d or f orbitals filled differently, by 22 meV per atom.", "The structure was relaxed as a metal's, since r²SCAN+U+rVV10 leaves it no gap.", "The remaining notes are on the crystal's structure and ground state.", "The crystal comes out as a metal with its U, which suits insulators: a U favours moments, and an order of charges or orbitals that would open a gap can be missed."]}, "run_times": {"this_property": ["HSE06 single point with band energies, 3 runs (9 atoms, 80 k-points, spin-polarised): from 54 s (bands at 5 k-points) to 93 s (bands at 10 k-points) on 16 vCPUs (Intel Xeon), summing to 3.8 min.", "PBEsol+U single point (9 atoms, 12 k-points, spin-polarised): 5 s on 4 vCPUs (Intel Xeon).", "PBEsol+U search for the lowest filling of the orbitals (9 atoms, 12 k-points, spin-polarised, light settings): 44 s on 4 vCPUs (Intel Xeon).", "PBEsol+U single point (9 atoms, 12 k-points, spin-polarised): 6 s on 4 vCPUs (Intel Xeon).", "Together these used 64 vCPU-minutes."]}}